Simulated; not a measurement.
{"formula": "Sr2AlNbO6", "space_group": "Fm-3m", "property": "point defect", "of": {"defect": "interstitial H"}, "method": {"name": "r²SCAN supercell at one k-point, searched from several starting structures in PBEsol, corrected for its size, and set against HSE06's band edges", "program": "VASP 6.6.1, with our DFT code for the band edges and the permittivity, and pydefect 0.10.1 for the correction"}, "notes": ["Charges from +1 to −1 were calculated, in a supercell of 60 atoms whose images lie 9.5 Å apart. There, at one mean-value k-point, away from Γ, VASP relaxed ten defect structures with PBEsol, and then, with r²SCAN, the best at each charge that the defect held. A relaxation stops, often at its first step in the second functional, once it is predicted to gain under 4 meV more in the first or 8 meV in the second, and that gain is counted. One that runs out of steps may have up to 50 meV left. The size correction (after Kumagai and Oba) uses a static permittivity of 26.", "The remaining notes are on the crystal's structure and ground state.", "In a wide-gap oxide of Ti, V, Nb, Ta, Mo or W, the gap in r²SCAN is typically 0 to 15% below the measured edge of absorption, by our tests."], "caution": "Some of these results are doubtful; see the notes after them.", "values": {"host_band_gap_eV": 4.51, "stable_charges": [1, 0, -1], "transition_levels": [{"charges": "+1/0", "above_valence_band_eV": 3.71, "below_conduction_band_eV": 0.81, "kind": "electron localised at the defect"}, {"charges": "0/-1", "above_valence_band_eV": 3.89, "below_conduction_band_eV": 0.62}], "formation_energy_with_fermi_level_at_valence_band_top_eV": {"+1": -1.04, "0": 2.66, "-1": 6.55}, "formation_energy_with_fermi_level_in_mid_gap_eV": 1.21, "growth_for_these_energies": {"favours_the_defect": "most", "chemical_potentials_from_elements_at_0_K_eV": {"H": -0.71}, "in_equilibrium_with": ["H₂ gas at 1000 K and 1 bar"]}, "unpaired_electrons": {"+1": 0, "0": 1, "-1": 0}, "capture_of_a_carrier": {"charge_before": 0, "captures": "hole", "zero_phonon_line_eV": 3.71, "relaxation_energy_eV": 0.91, "mean_phonon_energy_meV": 84, "huang_rhys_factor": 10.8, "classical_barrier_to_nonradiative_capture_eV": 2.13, "emission_peak_if_radiative_eV": 2.79, "emission_width_at_300_K_eV": 0.68}}, "structure": {"cell": {"a": 7.788}, "sites": [["Sr", "8c", 0.25, 0.25, 0.25], ["Al", "4a", 0, 0, 0], ["Nb", "4b", 0.5, 0.5, 0.5], ["O", "24e", 0.2455, 0, 0]], "relaxed_in": "r²SCAN", "starting_structure": "a calculated one from the Materials Cloud three-dimensional crystals database, as copied in the data set Massive Atomic Diversity"}, "ground_state": {"method": "r²SCAN", "program": "our DFT code", "energy_above_hull_meV_per_atom": 0, "magnetic_order": "none"}, "notes_on_the_results": {"notes": ["Aligned by the mean electrostatic potential, HSE06's valence-band top lies 0.76 eV below r²SCAN's, and its conduction-band bottom 0.31 eV above r²SCAN's, whose gap is 3.44 eV with the supercell's settings. Unless it is said below, a deep level stays put while those edges move, so its depth changes by that edge's shift.", "At the level (+1/0) the electron is localised on a single Nb (one with 6 O neighbours). Its energy is taken from the orbital that it fills, in the distorted cell with that orbital empty, since r²SCAN would spread it out, and moves with the conduction-band bottom from r²SCAN to HSE06.", "At a charge of +1, it has 1 O at 1.01 Å. At a charge of −1, it has 1 Nb at 1.76 Å, 2 O at 2.02 Å and 2 Sr at 2.25 Å. At a charge of 0 the defect has the localised electron. 76% of its orbital is on one Nb, with 6% on one O nearby. The Nb's 6 bonds to O, of 1.91 to 2.17 Å, lengthen by between 0.00 and 0.10 Å.", "At a charge of 0 the defect can capture a hole from the valence-band top, which frees 3.71 eV. The atoms then move, by 1.7 amu^½ Å in mass-weighted distance, and give 0.91 eV to phonons, so the emission peaks at 2.79 eV. Of that relaxation, 0.38 eV is the correction for the cell's size, mostly for the ions' polarisation beyond it. The motion and its forces are only those within the cell. By the forces that set off that motion, the phonons' mean energy is 84 meV, and so the Huang–Rhys factor is 11. That makes the band 0.65 eV wide at half its height in the cold, and 0.68 eV at 300 K. The two states' parabolas cross 2.1 eV up, which is the classical barrier to capture without light. Any error in HSE06's gap passes into these energies. Stiff modes rule the phonons' mean energy, so the Huang–Rhys factor is a lower bound. The hole is taken from its band's edge, though by this method it first traps itself in this crystal, by perhaps 0.22 eV, which would lower the zero-phonon line by as much. In our tests in GaN, this method's emission peaks were 0.15 to 0.9 eV too low.", "By this method an electron also traps itself in the perfect crystal, by 0.37 eV, so no more than the rest of its depth binds it to the defect.", "H₂ is taken as no richer than at 1000 K and 1 bar, and all else is at 0 K. Steam and hydrogen's other gaseous compounds are counted only as solids at 0 K, so in a crystal that hydrogen reduces easily the true formation energy is higher. With the Fermi level less than 1.04 eV above the valence-band top its energy is below zero, so it would form until it had pushed the Fermi level back.", "The charge 0 is stable by only 0.09 eV, which is within this method's error, so it may not be stable at all. Only its likeliest places were calculated, so a lower one may have been missed. Only the nearest neighbours are listed, so longer bonds may be left out. In such a compound of Nb, HSE06's gap may be too wide as well as too narrow, and the levels' depths err with it. The edges' error also passes into the formation energies of charged states, and of those with a shallow or localised carrier."], "on_the_method": {"known_error": "This sort of defect wasn't checked systematically, but donors' levels deeper than 0.1 eV were 0.4 eV from measured ones on average, and anion vacancies' 0.6 eV; formation energies were 0.5 eV off for Schottky and Frenkel pairs, nearly all in halides, and a like calculation of neutral oxygen vacancies was 0.8 eV off."}}, "run_times": {"this_property": ["Our DFT code, r²SCAN single point (10 atoms, 4×4×4 k-mesh): 4 s on 4 vCPUs (Intel Xeon 6975P-C).", "Our DFT code, HSE06 single point (10 atoms, 4×4×4 k-mesh): 8 s on 16 vCPUs (Intel Xeon).", "Our DFT code, r²SCAN single point with band energies (10 atoms, 6×6×6 k-mesh, bands at 4 k-points): 6 s on 4 vCPUs (Intel Xeon 6975P-C).", "Our DFT code, r²SCAN DFPT Γ-point phonons, permittivity and Born charges with their ground state (10 atoms, 4×4×4 k-mesh, further k-points of its own for the field's response): 24 s on 4 vCPUs (AMD EPYC).", "pydefect, finite-size charge corrections, 14 runs: 2 s each on 4 vCPUs (AMD EPYC), summing to 28 s.", "Its runs, timed or not, include those on the perfect crystal, and any on an element, but not those behind its hull of competing phases."]}}